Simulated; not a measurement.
{"formula": "Ca4N2S", "space_group": "Cmcm", "property": "band gap under pressure", "method": {"name": "r²SCAN, from cells of slightly less and more volume with the shape and atoms relaxed, at 0 K", "program": "dft", "known_error": "In our tests of r²SCAN on nine mostly stiff crystals without moments, the gap's dE/d ln V was on average 1.0 eV from the measured one and its dE/dP 7 meV per GPa, though a soft crystal's error per GPa can be many times that."}, "notes": ["The remaining notes are on the crystal's structure and ground state.", "The gap in r²SCAN is typically 20 to 30% too narrow, by our tests."], "caution": "Some of these results are doubtful; see the notes after them.", "structure": {"cell": {"a": 3.667, "b": 12.106, "c": 11.931}, "sites": [["Ca", "4a", 0, 0, 0], ["Ca", "4c", 0, 0.4439, 0.25], ["Ca", "8f", 0, 0.2642, 0.604], ["N", "8f", 0, 0.3639, 0.069], ["S", "4c", 0, 0.1111, 0.25]], "relaxed_in": "r²SCAN", "starting_structure": "a calculated one from the Alexandria database"}, "values": {"gap_slope_with_pressure_meV_per_GPa": 13.1, "gap_slope_with_log_volume_eV": -0.93, "least_direct_gap_slope_with_log_volume_eV": -1.38, "hydrostatic_bulk_modulus_GPa": 71.5}, "ground_state": {"method": "r²SCAN", "program": "dft", "energy_above_hull_meV_per_atom": 17, "band_gap_eV": 1.37, "magnetic_order": "none"}, "notes_on_the_results": {"notes": ["With 2% less and more volume (steps of 0.02 in ln V), and the shape and atoms relaxed, the pressure changes by +1.49 and −1.37 GPa, which is a bulk modulus of 71.5 GPa. Each 1% of volume changes a by 0.33%, b by 0.31% and c by 0.37%.", "The r²SCAN gap changes by +18 meV when squeezed and by −19 meV when stretched, so dE/d ln V is −0.93 eV and dE/dP is 13.1 meV per GPa.", "The least direct gap changes by +28 meV when squeezed and by −28 meV when stretched, so its dE/d ln V is −1.38 eV and its dE/dP is 19.4 meV per GPa.", "A slope of under 1 eV in the volume is within the method's error, so even its sign is unsure."]}, "run_times": {"this_property": ["r²SCAN relaxation in a fixed cell, 6 runs (14 atoms, 180 k-points): from 9 s (1 step) to 15 s (3 steps) on 16 vCPUs (AMD EPYC), summing to 75 s.", "r²SCAN single point with band energies, 3 runs (14 atoms, bands at 31 k-points): from 14 s to 18 s (both of those: 48 k-points) on 4 vCPUs (AMD EPYC), summing to 46 s.", "Together these used 23 vCPU-minutes."]}}